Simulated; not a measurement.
{"formula": "Nb4Pt5Sn5", "space_group": "I-4", "property": "band gap", "method": {"name": "HSE06, without phonons or spin–orbit coupling, but for the values that name the coupling", "program": "dft", "known_error": "In our tests on nine compounds of Pd, Pt or Ir without moments, none an oxide, fluoride or chloride, HSE06 missed the measured gap by 0.3 eV on average, either way."}, "notes": ["The change that spin–orbit coupling makes to the gap is from HSE06 made self-consistent with it.", "Coordinates of k are in the reciprocal axes of the conventional cell."], "values": {"band_gap_eV": 1.32, "gap_type": "indirect", "valence_top_at": "zone-boundary point k = (0.5, 0, 0.5)", "conduction_bottom_at": "zone-boundary point k = (0.5, 0.5, 0)", "least_direct_gap_eV": 1.67, "least_direct_gap_at": "zone-boundary point k = (0.5, 0.5, 0)", "band_gap_with_spin_orbit_eV": 1.31, "least_direct_gap_with_spin_orbit_eV": 1.64}, "structure": {"cell": {"a": 9.83, "c": 6.246}, "sites": [["Nb", "8g", 0.0985, 0.199, 0.2532], ["Pt", "2a", 0, 0, 0], ["Pt", "8g", 0.108, 0.7147, 0.4749], ["Sn", "2c", 0, 0.5, 0.25], ["Sn", "8g", 0.0873, 0.2204, 0.7589]], "relaxed_in": "r²SCAN", "starting_structure": "a calculated one from the Open Quantum Materials Database"}, "ground_state": {"method": "r²SCAN", "program": "dft", "energy_above_hull_meV_per_atom": 0, "band_gap_eV": 0.95, "band_gap_with_spin_orbit_eV": 0.95, "magnetic_order": "none"}, "run_times": {"this_property": ["HSE06 single point with band energies, 2 runs (14 atoms): 29 s (3×3×3 k-mesh, bands at 2 k-points) and 48 s (45 k-points, bands at 7 k-points) on 16 vCPUs (AMD EPYC).", "HSE06+SOC single point with band energies (14 atoms, 3×3×3 k-mesh, bands at 2 k-points): 2.7 min on 32 vCPUs (AMD EPYC).", "Together these used 1.8 vCPU-hours."]}}